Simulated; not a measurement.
{"formula": "HgAl2Se4", "space_group": "I-4", "property": "relaxed structure and formation energy", "method": {"name": "r²SCAN", "program": "dft", "known_error": "On compounds other than oxides and halides in our tests, it missed measured formation enthalpies by 0.06 eV per atom and volumes by 1.6% on average. Its competing phases and elements may have used any of our builds. Put on one zero, their energies agreed within 0.13 meV per atom in nine of ten, but about one magnetic run in fifty ended in another state."}, "notes": ["A learned potential took the relaxation's first steps, and DFT finished it. No distortion of lower symmetry was looked for, except any that an order of spins or orbitals brings, so the crystal may be unstable against one.", "The values with spin–orbit coupling rest on a further run, with no atom moved. All the others leave it out.", "The hull is built from a list of measured and predicted phases of these elements, in the same method. Most of those were relaxed by a learned potential and then loosely by DFT, which in a few left the potential's cell as it was.", "A label such as Al1 counts that element's sites, in the structure's order.", "The formation energy is relative to solid Hg, fcc Al and trigonal Se.", "The gap in r²SCAN is typically 20 to 30% too narrow, by our tests.", "With spin–orbit coupling a gap in r²SCAN is usually too narrow, so it needn't be nearer the real one than the gap without."], "caution": "Some of these results are doubtful; see the notes after them.", "structure": {"cell": {"a": 5.811, "c": 10.819}, "sites": [["Hg", "2a", 0, 0, 0], ["Al", "2b", 0, 0, 0.5], ["Al", "2c", 0, 0.5, 0.25], ["Se", "8g", 0.2279, 0.2307, 0.6377]], "relaxed_in": "r²SCAN", "before_relaxation": {"source": "a measured one from the Crystallography Open Database", "space_group": "I-4", "cell": {"a": 5.708, "c": 10.74}, "sites": [["Hg", "2a", 0, 0, 0], ["Al", "2b", 0, 0, 0.5], ["Al", "2c", 0, 0.5, 0.25], ["Se", "8g", 0.225, 0.235, 0.638]]}}, "values": {"formation_energy_eV_per_atom": -0.829, "energy_above_hull_meV_per_atom": 0, "cohesive_energy_eV_per_atom": 3.37, "band_gap_eV": 1.94, "gap_is_direct": true, "least_direct_gap_eV": 1.94, "density_g_per_cm3": 5.19, "volume_Å3_per_atom": 26.09, "magnetic_order": "none", "formation_energy_with_spin_orbit_eV_per_atom": -0.831, "band_gap_with_spin_orbit_eV": 1.82, "least_direct_gap_with_spin_orbit_eV": 1.82, "dimensions_of_bonding": 3, "is_polar": false, "nearest_neighbours_Å": {"Al–Se": 2.4, "Hg–Se": 2.68}, "neighbours": {"Hg": "4 Se at 2.68 Å [HgSe₄ tetrahedron]", "Al1": "4 Se at 2.40 Å [AlSe₄ tetrahedron, angles 103 to 113°]", "Al2": "4 Se at 2.40 Å [AlSe₄ tetrahedron, angles 105 to 119°]", "Se": "2 Al at 2.40 Å (111° apart) and 1 Hg at 2.68 Å"}, "shortest_distances_of_other_pairs_Å": {"Hg–Al": 3.97, "Al–Al": 3.97}, "lowest_mixture_of_other_formulas": [{"formula": "Al2Se3", "space_group": "Cc", "share_of_atoms": 0.714, "formation_energy_eV_per_atom": -1.006, "structure_is_from": "the Materials Project"}, {"formula": "HgSe", "space_group": "P3_221", "share_of_atoms": 0.286, "formation_energy_eV_per_atom": -0.261, "structure_is_from": "the Materials Project"}], "energy_above_that_mixture_meV_per_atom": -36}, "measured": ["Measured at an unlisted temperature: a = 5.708 Å and c = 10.740 Å (Hahn et al., Zeitschrift für anorganische und allgemeine Chemie 279, 241, 1955; COD 1537368). The relaxed volume is 4.4% larger. In the measured cell, the relaxed fractional coordinates put every atom within 0.03 Å of its measured place.", "Measured on HgAl2Se4 (spinel, Fd-3m): density 6.06 g/cm³ (metastable high-pressure phase, X-ray density).", "Measured: volume 24.99 Å³/atom (diffraction)."], "notes_on_the_results": {"notes": ["Through its 4 Se, Hg shares corners with 8 Al. Through its 4 Se, each Al shares corners with 4 Hg and 4 Al (Al–Se–Al 111°).", "The HgSe in the mixture lies 5 meV per atom below its usual form, which is in space group F-43m (COD 9000047).", "Learned potentials relaxed some other structures of this formula and put them higher, and DFT didn't calculate them, so one may still be lower. The nearest is in space group Fd-3m, and is estimated to lie about 55 meV per atom higher.", "The relaxed crystal is itself among the listed phases, one from the Materials Project, and the Materials Project or the COD lists a sample in its space group.", "No moments survive from a start with parallel spins.", "The band gap is direct, at Γ."]}, "run_times": {"relaxation_and_ground_state": ["r²SCAN single point, 3 runs (7 atoms): from 7 s (32 k-points) to 14 s (200 k-points) on 4 vCPUs, summing to 31 s.", "r²SCAN relaxation (7 atoms, 4×4×4 k-mesh, 4 steps): 8 s on 4 vCPUs (AMD EPYC 9R14).", "r²SCAN single point with band energies, 2 runs (7 atoms, 4×4×4 k-mesh): 8 s (bands at 3 k-points) and 15 s (bands at 62 k-points) on 4 vCPUs (AMD EPYC).", "r²SCAN+SOC single point with band energies (7 atoms, 32 k-points, bands at 8 k-points): 18 s on 4 vCPUs (AMD EPYC).", "r²SCAN+SOC single point with band energies (7 atoms, 32 k-points, with a search for the band edges over many further k-points): 9 s on 16 vCPUs (AMD EPYC).", "Together these used 7.7 vCPU-minutes."]}}